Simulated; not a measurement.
{"formula": "Li3Pt2P", "space_group": "I4_1/amd", "property": "relaxed structure and formation energy", "method": {"name": "r²SCAN", "program": "our DFT code", "known_error": "On alloys and other crystals with few anions or none in our tests, it missed measured formation enthalpies by 0.05 eV per atom and volumes by 1.5% on average. Its competing phases and elements may have used any of our builds. Put on one zero, their energies agreed within 0.13 meV per atom in nine of ten, but about one magnetic run in fifty ended in another state."}, "notes": ["A learned potential took the relaxation's first steps, and DFT finished it. No distortion of lower symmetry was looked for, except any that an order of spins or orbitals brings, so the crystal may be unstable against one.", "The values with spin–orbit coupling rest on a further run, with no atom moved. All the others leave it out. In our tests on six compounds, our DFT code and VASP differed by 0.01 eV per atom on average in the coupling's effect on the formation energy.", "The hull is built from a list of measured and predicted phases of these elements, in the same method. Most of those were relaxed by a learned potential and then loosely by DFT, which in a few left the potential's cell as it was.", "In our tests the cohesive energies of 22 transition metals missed by 0.4 eV per atom on average, and a compound carries its elements' errors in proportion.", "The states at the Fermi level are averaged over about 0.1 eV.", "A label such as Li1 counts that element's sites, in the structure's order.", "The formation energy is relative to bcc Li, fcc Pt and black P (measured enthalpies usually start from red P or else from white P, which lies higher).", "Our list of phases has no other structure of this formula, so none was compared."], "structure": {"origin_choice": 2, "cell": {"a": 3.874, "c": 20.249}, "sites": [["Li", "4a", 0, 0.75, 0.125], ["Li", "8e", 0, 0.25, 0.0424], ["Pt", "8e", 0, 0.25, 0.2017], ["P", "4b", 0, 0.25, 0.375]], "relaxed_in": "r²SCAN", "before_relaxation": {"source": "a guess, made by putting other elements into another crystal's structure, and relaxing or resizing it with learned potentials", "space_group": "I4_1/amd", "origin_choice": 2, "cell": {"a": 3.894, "c": 20.107}, "sites": [["Li", "4a", 0, 0.75, 0.125], ["Li", "8e", 0, 0.25, 0.0426], ["Pt", "8e", 0, 0.25, 0.2019], ["P", "4b", 0, 0.25, 0.375]]}}, "values": {"formation_energy_eV_per_atom": -0.769, "energy_above_hull_meV_per_atom": 0, "cohesive_energy_eV_per_atom": 4.02, "band_gap_eV": 0.0, "states_at_fermi_level_per_eV_per_atom": 0.22, "unenhanced_sommerfeld_coefficient_mJ_per_K2_per_mol_of_atoms": 0.52, "density_g_per_cm3": 9.66, "volume_Å3_per_atom": 12.66, "magnetic_order": "none", "formation_energy_with_spin_orbit_eV_per_atom": -0.751, "band_gap_with_spin_orbit_eV": 0.0, "states_at_fermi_level_with_spin_orbit_per_eV_per_atom": 0.23, "dimensions_of_bonding": 3, "is_polar": false, "nearest_neighbours_Å": {"Li–Pt": 2.48, "Pt–P": 2.48, "Li–Li": 2.56}, "neighbours": {"Li1": "4 Pt at 2.48 Å, 4 Li at 2.56 Å and 4 P at 2.74 Å", "Li2": "4 Li (2 at 2.56 and 2 at 2.59 Å), 2 P at 2.56 Å and 6 Pt (2 at 2.67 and 4 at 2.74 Å)", "Pt": "8 Li (2 at 2.48, 2 at 2.67 and 4 at 2.74 Å), 2 P at 2.48 Å and 2 Pt at 2.75 Å", "P": "4 Pt at 2.48 Å and 8 Li (4 at 2.56 and 4 at 2.74 Å) [PPt₄Li₈ cuboctahedron]"}, "lowest_mixture_of_other_formulas": [{"formula": "Li2PtP", "space_group": "R3m", "share_of_atoms": 0.667, "formation_energy_eV_per_atom": -0.812, "structure_is_from": "Alexandria"}, {"formula": "LiPt", "space_group": "P-6m2", "share_of_atoms": 0.333, "formation_energy_eV_per_atom": -0.641, "structure_is_from": "the Materials Project"}], "energy_above_that_mixture_meV_per_atom": -14}, "notes_on_the_results": {"notes": ["Through its 4 P, Li1 shares edges with 8 Li, and corners with 12 Li (Li–P–Li 122 to 180°). Through its 2 P, Li2 shares edges with 2 Li, and corners with 10 Li (Li–P–Li 98 to 122°). That count leaves out Pt.", "The relaxed crystal is itself among the listed phases, one built by analogy with a form of Li₃Pt₂Ge.", "No lower state came from starting with parallel spins.", "Its electrons could fill whole bands, but these overlap the next by at least 1.65 eV."]}, "run_times": {"relaxation_and_ground_state": ["The learned potential PET-MAD, first guess at the structure, which DFT may not use (12 atoms): 11 s on 4 vCPUs (Intel Xeon).", "Our DFT code, r²SCAN single point, 5 runs (12 atoms): from 7 s (243 k-points, light settings) to 32 s (243 k-points, spin-polarised, light settings) on 4 vCPUs (Intel Xeon), summing to 86 s.", "Our DFT code, r²SCAN relaxation (12 atoms, 256 k-points, 5 steps): 13 s on 16 vCPUs (Intel Xeon).", "Our DFT code, r²SCAN single point with band energies (12 atoms, 288 k-points, bands at 157 k-points): 13 s on 16 vCPUs (Intel Xeon).", "Our DFT code, r²SCAN single point with density of states (12 atoms, 144 k-points, 1,152-point k-mesh for the density of states): 16 s on 4 vCPUs (Intel Xeon).", "Our DFT code, r²SCAN+SOC single point with density of states (12 atoms, 144 k-points, 1,152-point k-mesh for the density of states): 20 s on 16 vCPUs (Intel Xeon).", "Together these used 20 vCPU-minutes."]}}